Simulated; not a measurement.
{"formula": "Ta3Nb2B6", "space_group": "Cmmm", "property": "orbital make-up of the electronic states", "method": {"name": "r²SCAN, with Löwdin's projections of the states", "program": "our DFT code", "known_error": "In our tests on 61 crystals, our DFT code and VASP agreed within 0.05 eV on a centre and 1 point on a share nine times in ten, but another choice of orbitals often changes a share by 10 to 60% of itself, and typically moves a centre by 0.1 eV, or by 0.3 for an early metal's d and 0.7 for a metal's p."}, "notes": ["Our DFT code projects the states on free atoms' orbitals, made orthogonal by Löwdin's method, and our own script averages over energy, so counts and shares are approximate.", "A shell's centre is the mean energy of the middle 80% of its filled states, over all its element's atoms, and its marks are the means around their 10% and 90% points. Its count includes its share of the bonds, so a formally empty shell has one too.", "Energies are from the Fermi level, and states are counted down to −17 eV. A shell may have gaps between its marks, so its centre is a mean and needn't be a level. Weight in a distant band can pull a mark far out, and the centre too.", "Densities of states are of both spins, and are converged to about 5%, except beside narrow peaks and in dips. Those at the Fermi level are averaged over about 0.1 eV, so beside a steep edge they take in its tail.", "The rest of the states lies in shells that aren't named, such as most elements' outer s, or in no orbital, as between the atoms. Most metals' empty p shells aren't projected on, so their neighbours' counts and shares take in part of that weight.", "These states are calculated without spin–orbit coupling, which would split Ta 5d."], "values": {"filled_shells": {"Ta 5d": {"electrons_per_atom": 3.9, "centre_eV": -3.97, "lower_mark_eV": -8.8, "upper_mark_eV": -1.2}, "Nb 4d": {"electrons_per_atom": 4.1, "centre_eV": -3.34, "lower_mark_eV": -7.4, "upper_mark_eV": -1.1}, "B 2p": {"electrons_per_atom": 2.5, "centre_eV": -5.35, "lower_mark_eV": -9.8, "upper_mark_eV": -2.6}}, "states_at_the_fermi_level_per_eV_per_atom": 0.25, "mean_states_per_eV_per_atom_in_ranges_from_the_fermi_level": {"−1.5 to 0 eV": 0.19, "−0.3 to 0 eV": 0.23, "0 to 0.3 eV": 0.29, "0 to 1.5 eV": 0.33}, "shares_at_the_fermi_level_percent": {"Ta 5d": 44, "Nb 4d": 39, "B 2p": 14, "the rest": 3}, "states_at_the_fermi_level_per_eV_per_atom_of_its_element": {"Ta 5d": 0.41, "Nb 4d": 0.54, "B 2p": 0.064}}, "structure": {"cell": {"a": 3.145, "b": 22.72, "c": 3.295}, "sites": [["Ta", "2a", 0, 0, 0], ["Ta", "4i", 0, 0.3859, 0], ["Nb", "4j", 0, 0.1942, 0.5], ["B", "4i", 0, 0.2728, 0], ["B", "4j", 0, 0.0821, 0.5], ["B", "4j", 0, 0.4605, 0.5]], "relaxed_in": "r²SCAN", "starting_structure": "a calculated one from the Open Quantum Materials Database"}, "ground_state": {"method": "r²SCAN", "program": "our DFT code", "energy_above_hull_meV_per_atom": 16, "magnetic_order": "none"}, "notes_on_the_results": {"notes": ["Within 1.5 eV of the Fermi level the density of states, per eV and atom and averaged over about 0.1 eV, is highest (0.39) at +1.35 eV. Within 1.5 eV of the Fermi level it is lowest (0.14) at −0.80 eV.", "The remaining notes are on the crystal's structure and ground state.", "Another structure of this formula, one from OQMD in space group Cmmm too but with its atoms arranged differently, lies 6 meV per atom below the crystal."]}, "run_times": {"this_property": ["Our DFT code, r²SCAN single point with density of states (11 atoms, 11×11×11 k-mesh, 8,820-point k-mesh for the density of states): 46 s on 16 vCPUs (AMD EPYC)."]}}